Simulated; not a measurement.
{"formula": "Na5TlBr6", "space_group": "C2/m", "property": "spin–orbit splittings at the band edges", "method": {"name": "r²SCAN with spin–orbit coupling", "program": "dft", "known_error": "In our tests on 11 semiconductors with no atom heavier than tellurium, r²SCAN's split-off energies were typically 5% under the measured ones (in Carrier and Wei, arXiv:cond-mat/0403409), while its gaps are usually too narrow, and its spin splittings have had only one test against measurement (Sakano et al., arXiv:1205.3005)."}, "notes": ["The bands, and so the gap, were made self-consistent with spin–orbit coupling, with no atom moved.", "The crystal has an inversion, which with time reversal keeps every level twofold, so no band's spins are split.", "Coordinates of k are in the reciprocal axes of the conventional cell.", "The remaining notes are on the crystal's structure and ground state.", "Without spin–orbit coupling, the gap in r²SCAN+rVV10 of a halide of Tl or Pb is typically about 10% too narrow.", "With spin–orbit coupling a gap in r²SCAN+rVV10 is usually too narrow, so it needn't be nearer the real one than the gap without."], "structure": {"cell": {"a": 7.422, "b": 12.836, "c": 7.391, "beta": 109.68}, "sites": [["Na", "2a", 0, 0, 0], ["Na", "4g", 0, 0.3384, 0], ["Na", "4h", 0, 0.1681, 0.5], ["Tl", "2d", 0, 0.5, 0.5], ["Br", "4i", 0.2343, 0, 0.7641], ["Br", "8j", 0.2346, 0.1776, 0.2404]], "relaxed_in": "r²SCAN+rVV10", "starting_structure": "a calculated one from the Alexandria database"}, "values": {"r²SCAN_gap_without_the_coupling_eV": 4.29, "r²SCAN_gap_with_the_coupling_eV": 4.03, "valence_top_at": "near k = (0.23, 0.02, 0.27)", "conduction_bottom_at": "zone-boundary point k = (0, 0, 0.5)", "valence_spin_splitting_meV": 0, "valence_spin_splitting_coefficient_α_eV_Å": 0, "conduction_spin_splitting_meV": 0, "conduction_spin_splitting_coefficient_α_eV_Å": 0}, "ground_state": {"method": "r²SCAN+rVV10", "program": "dft", "energy_above_hull_meV_per_atom": 25, "magnetic_order": "none"}, "notes_on_the_results": {"notes": ["Without the coupling, neither edge is a threefold level that lies clear of the other bands, so no split-off energy is given."]}, "run_times": {"this_property": ["r²SCAN single point, 2 runs (12 atoms): 6 s (3×3×3 k-mesh) and 18 s (5×5×5 k-mesh) on 4 vCPUs (Intel Xeon).", "r²SCAN single point with band energies, 2 runs (12 atoms, 3×3×3 k-mesh): 6 s (bands at 77 k-points) and 8 s (bands at 50 k-points) on 16 vCPUs.", "r²SCAN single point with band energies (12 atoms, 3×3×3 k-mesh, bands at 34 k-points): 12 s on 4 vCPUs (Intel Xeon).", "r²SCAN+SOC single point with band energies (12 atoms, 3×3×3 k-mesh, with a search for the band edges over many further k-points): 9 s on 16 vCPUs (Intel Xeon).", "Together these used 8.5 vCPU-minutes."]}}